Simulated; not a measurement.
{"formula": "Gd3Ni5Al19", "space_group": "Cmcm", "property": "Mössbauer parameters", "of": {"nucleus": "155Gd"}, "method": {"name": "r²SCAN", "program": "dft", "known_error": "In our tests its isomer shifts missed 17 measured ones by 0.02 mm/s on average, of a range of 0.7."}, "notes": ["The parameters are for atoms at rest. Velocities are for the γ ray of 86.5 keV. The coupling is eQVzz, for the ground level's tabulated quadrupole moment Q of +1270 mb (Stone, IAEA, INDC(NDS)-0833, 2021). A site's number counts its element's sites in the structure's order.", "The isomer shift is against a source in SmPd₃, from the density at the nucleus by a straight line that is fitted to the measured shifts of 17 sites. Thirteen of those sites are in closely related silicides, and none is in an oxide. In our tests on three metals, Vzz was 0.4 to 1.6 times the measured one.", "Spin–orbit coupling is left out, which can move the gradients at and beside Gd. In our tests it moved some heavy elements' by next to nothing, and Bi's in Bi₂Se₃ by over half.", "The gradients are those of the magnetic state, whose order, uneven filling of the orbitals or slight distortion can give a site a gradient or an asymmetry that the structure's symmetry forbids.", "The remaining notes are on the crystal's structure and ground state.", "r²SCAN can choose the wrong magnetic order in a metal."], "caution": "The crystal's structure or ground state is in some doubt; see the notes after the results.", "values": {"sites": {"Gd1": {"isomer_shift_mm_per_s": 0.49, "quadrupole_coupling_mm_per_s": -1.1, "Vzz_1e21_V_per_m2": -2.5, "asymmetry": 0.36, "Vzz_axis": "along a"}, "Gd2": {"isomer_shift_mm_per_s": 0.52, "quadrupole_coupling_mm_per_s": 3.13, "Vzz_1e21_V_per_m2": 7.1, "asymmetry": 0.49, "Vzz_axis": "at 76° to its shortest bond (to Al)"}}, "mean_isomer_shift_mm_per_s": 0.51}, "structure": {"cell": {"a": 4.062, "b": 15.912, "c": 26.913}, "sites": [["Gd", "4c", 0, 0.1113, 0.25], ["Gd", "8f", 0, 0.3333, 0.1351], ["Ni", "4c", 0, 0.4536, 0.25], ["Ni", "8f", 0, 0.1592, 0.542], ["Ni", "8f", 0, 0.4467, 0.5835], ["Al", "4c", 0, 0.3059, 0.25], ["Al", "8f", 0, 0.036, 0.6001], ["Al", "8f", 0, 0.0787, 0.7018], ["Al", "8f", 0, 0.0965, 0.0375], ["Al", "8f", 0, 0.1292, 0.135], ["Al", "8f", 0, 0.2659, 0.0283], ["Al", "8f", 0, 0.2779, 0.693], ["Al", "8f", 0, 0.292, 0.5879], ["Al", "8f", 0, 0.432, 0.0305], ["Al", "8f", 0, 0.4659, 0.6735]], "relaxed_in": "r²SCAN", "starting_structure": "a measured one from the Crystallography Open Database"}, "ground_state": {"method": "r²SCAN", "program": "dft", "energy_above_hull_meV_per_atom": 4, "magnetic_order": "antiferromagnetic", "kind_of_order_is_decided_in_this_method": false}, "notes_on_the_results": {"notes": ["No hyperfine field is given, since in our tests at Eu and Gd its contact part was 3 to 8 times the whole measured field.", "The remaining notes are on the crystal's structure and ground state.", "The magnetic order is undecided, since the lowest states are too close to rank with confidence."]}, "run_times": {"this_property": ["r²SCAN single point with electric field gradients (108 atoms, 56 k-points, spin-polarised): 6.8 min on 32 vCPUs (Intel Xeon).", "r²SCAN single point with electric field gradients (108 atoms, 32 k-points, spin-polarised): 5.9 min on 16 vCPUs (AMD EPYC).", "Together these used 5.2 vCPU-hours."]}}